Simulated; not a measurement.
{"formula": "CrRuZn2", "space_group": "P4mm", "property": "relaxed structure and formation energy", "method": {"name": "r²SCAN", "program": "dft", "known_error": "On magnetic metals in our tests, it missed measured formation enthalpies by 0.08 eV per atom and volumes by 2% on average. Its competing phases and elements may have used any of our builds. Put on one zero, their energies agreed within 0.13 meV per atom in nine of ten, but about one magnetic run in fifty ended in another state."}, "notes": ["A learned potential took the relaxation's first steps, and DFT finished it. No distortion of lower symmetry was looked for, except any that an order of spins or orbitals brings, so the crystal may be unstable against one.", "The hull is built from a list of measured and predicted phases of these elements, in the same method. Most of those were relaxed by a learned potential and then loosely by DFT, which in a few left the potential's cell as it was.", "In our tests the cohesive energies of 22 transition metals missed by 0.4 eV per atom on average, and a compound carries its elements' errors in proportion.", "The states at the Fermi level are averaged over about 0.1 eV.", "A label such as Zn1 counts that element's sites, in the structure's order.", "Our list of phases has no other structure of this formula, so none was compared.", "r²SCAN puts the magnetic metals Cr, Fe and Co too low in energy beside many of their compounds, so one that has been made can seem unstable, most of all where that element is among its competing phases. In our tests, the formation energies of CoSb, Co₂P, Zr₂Co, HfCo₂, FeGe, FeSi and Cr₃Si lay about 0.1 to 0.2 eV per atom above measured ones, but those of Pt's alloys with Cr or Fe (CrPt₃, FePt, FePt₃ and Fe₃Pt) lay about as far below.", "r²SCAN can give a metal moments that are too large, or that the real one lacks, and can choose the wrong order."], "caution": "Some of these results are doubtful; see the notes after them.", "structure": {"cell": {"a": 3.022, "c": 5.902}, "sites": [["Cr", "1a", 0, 0, 0], ["Ru", "1b", 0.5, 0.5, 0.2206], ["Zn", "1a", 0, 0, 0.4844], ["Zn", "1b", 0.5, 0.5, 0.7312]], "relaxed_in": "r²SCAN", "before_relaxation": {"source": "a calculated one from the Alexandria database", "space_group": "P4mm", "cell": {"a": 2.893, "c": 6.534}, "sites": [["Cr", "1a", 0, 0, 0], ["Ru", "1b", 0.5, 0.5, 0.2069], ["Zn", "1a", 0, 0, 0.4785], ["Zn", "1b", 0.5, 0.5, 0.7437]]}}, "values": {"formation_energy_eV_per_atom": 0.001, "energy_above_hull_meV_per_atom": 118, "cohesive_energy_eV_per_atom": 3.18, "band_gap_eV": 0.0, "states_at_fermi_level_per_eV_per_atom": 0.16, "unenhanced_sommerfeld_coefficient_mJ_per_K2_per_mol_of_atoms": 0.37, "density_g_per_cm3": 8.74, "volume_Å3_per_atom": 13.48, "magnetic_order": "antiferromagnetic", "kind_of_order_is_decided_in_this_method": true, "net_moment_μB_per_formula_unit": 0.0, "dimensions_of_bonding": 3, "is_polar": true, "nearest_neighbours_Å": {"Cr–Ru": 2.5, "Zn–Zn": 2.59}, "neighbours": {"Cr": "4 Ru at 2.50 Å, 6 Zn (4 at 2.66, 1 at 2.86 and 1 at 3.04 Å) and 4 Cr at 3.02 Å", "Ru": "4 Cr at 2.50 Å, 6 Zn (4 at 2.64, 1 at 2.89 and 1 at 3.01 Å) and 4 Ru at 3.02 Å", "Zn1": "8 Zn (4 at 2.59 and 4 at 3.02 Å), 4 Ru at 2.64 Å and 2 Cr at 2.86 and 3.04 Å", "Zn2": "8 Zn (4 at 2.59 and 4 at 3.02 Å), 4 Cr at 2.66 Å and 2 Ru at 2.89 and 3.01 Å"}, "lowest_mixture_of_other_formulas": [{"formula": "RuZn3", "space_group": "I4/mmm", "share_of_atoms": 0.667, "formation_energy_eV_per_atom": -0.175, "structure_is_from": "the Materials Project"}, {"formula": "Cr", "share_of_atoms": 0.25}, {"formula": "Ru", "share_of_atoms": 0.083}], "energy_above_that_mixture_meV_per_atom": 118}, "notes_on_the_results": {"notes": ["The formation energy is relative to antiferromagnetic bcc Cr, hcp Ru and hcp Zn.", "In its magnetic order, a distortion strains the crystal by up to 2.3%, which is averaged out in the structure that is given.", "It has no gap, as the valence and conduction bands overlap, by at least 0.46 eV."]}, "run_times": {"relaxation_and_ground_state": ["The learned potential PET-OMat, first guess at the structure, which DFT may not use (4 atoms): 6 s on 4 vCPUs (AMD EPYC).", "r²SCAN single point, 4 runs (4 atoms, spin-polarised): from 16 s (192 k-points) to 43 s (576 k-points, light settings) on 4 vCPUs (Intel Xeon), summing to 2.2 min.", "r²SCAN relaxation, 4 runs (4 atoms, spin-polarised): from 17 s (648 k-points, 2 steps) to 32 s (576 k-points, 8 steps) on 4 vCPUs (Intel Xeon), summing to 1.9 min.", "r²SCAN relaxation, 13 runs (spin-polarised): from 17 s (8 atoms, 336 k-points, 4 steps) to 62 s (16 atoms, 200 k-points, 8 steps) on 16 vCPUs (Intel Xeon), summing to 6.6 min.", "r²SCAN single point, 27 runs: from 7 s (4 atoms, 576 k-points, light settings) to 43 s (16 atoms, 144 k-points, spin-polarised, light settings) on 4 vCPUs (Intel Xeon), summing to 8.2 min.", "r²SCAN single point, 5 runs (spin-polarised): from 11 s (16 atoms, 144 k-points, light settings) to 22 s (8 atoms, 792 k-points) on 16 vCPUs (Intel Xeon), summing to 81 s.", "r²SCAN single point with band energies, 4 runs (8 atoms, 792 k-points, spin-polarised): from 19 s (bands at 24 k-points) to 69 s (bands at 1,033 k-points) on 16 vCPUs (Intel Xeon), summing to 2.3 min.", "Together these used 3.6 vCPU-hours."]}}